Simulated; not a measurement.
{"formula": "Rb2Pt3S4", "space_group": "Fmmm", "property": "point defect", "of": {"defect": "S vacancy"}, "method": {"name": "r²SCAN+rVV10 supercell at one k-point, searched from several starting structures in PBEsol, corrected for its size, and set against HSE06's band edges", "program": "VASP 6.6.1, with our DFT code for the band edges and the permittivity, our DFT code for the search for higher spins, and pydefect 0.10.1 for the correction", "known_error": "Seven anion vacancies' levels were 0.6 eV from measured ones on average; formation energies were 0.5 eV off for Schottky and Frenkel pairs, nearly all in halides, and a like calculation of neutral oxygen vacancies was 0.8 eV off."}, "notes": ["Charges from +2 to −2 were calculated, in a supercell of 54 atoms whose images lie 10.9 Å apart. There, at one mean-value k-point, away from Γ, VASP relaxed nine defect structures with PBEsol, and then, with r²SCAN+rVV10, the best at each charge that the defect held. A relaxation stops, often at its first step in the second functional, once it is predicted to gain under 4 meV more in the first or 8 meV in the second, and that gain is counted. One that runs out of steps may have up to 50 meV left. The size correction (after Kumagai and Oba) uses a static permittivity of 6.9 to 10.1 by axis.", "The remaining notes are on the crystal's structure and ground state.", "The gap in r²SCAN+rVV10 is typically 20 to 30% too narrow, by our tests."], "caution": "Some of these results are doubtful; see the notes after them.", "values": {"host_band_gap_eV": 2.37, "stable_charges": null, "transition_levels": [{"charges": "+1/0", "above_valence_band_eV": null, "below_conduction_band_eV": null}, {"charges": "0/-1", "above_valence_band_eV": 2.08, "below_conduction_band_eV": 0.29}], "formation_energy_with_fermi_level_at_valence_band_top_eV": {"+1": null, "0": 1.32, "-1": 3.39, "-2": 5.88}, "formation_energy_with_fermi_level_in_mid_gap_eV": 1.32, "growth_for_these_energies": {"favours_the_defect": "most", "chemical_potentials_from_elements_at_0_K_eV": {"S": -1.03}, "in_equilibrium_with": ["the phases into which the crystal would decompose, in its place", "elemental Pt", "solid PtS from the Materials Project"]}, "opposite_growth": {"chemical_potentials_from_elements_at_0_K_eV": {"S": -0.89}, "in_equilibrium_with": ["the phases into which the crystal would decompose, in its place", "solid PtS from the Materials Project", "solid Rb₂PtS₂ from the Materials Project", "solid RbPt₂S₃ (structure by analogy)"], "adds_to_formation_energy_eV": 0.15}, "unpaired_electrons": {"+1": 1, "0": 0, "-1": 1}}, "structure": {"cell": {"a": 6.344, "b": 10.894, "c": 12.715}, "sites": [["Rb", "8i", 0, 0, 0.3479], ["Pt", "4a", 0, 0, 0], ["Pt", "8e", 0.25, 0.25, 0], ["S", "16m", 0, 0.1671, 0.1172]], "relaxed_in": "r²SCAN+rVV10", "starting_structure": "a measured one from the Crystallography Open Database"}, "ground_state": {"method": "r²SCAN+rVV10", "program": "our DFT code", "energy_above_hull_meV_per_atom": 16, "magnetic_order": "none"}, "notes_on_the_results": {"notes": ["Aligned by the mean electrostatic potential, HSE06's valence-band top lies 0.49 eV below r²SCAN+rVV10's, and its conduction-band bottom 0.35 eV above r²SCAN+rVV10's, whose gap is 1.53 eV with the supercell's settings. These values leave out spin–orbit coupling, which narrows the ground state's gap by 0.02 eV. Unless it is said below, a deep level stays put while those edges move, so its depth changes by that edge's shift.", "At a charge of +1, with one unpaired electron and 50% of the atoms' spin on four Pt and one S, its 3 nearest Pt (at first 2.36 Å away) move about 0.05 Å outwards. At a charge of 0, its 3 nearest Pt (at first 2.36 Å away) move about 0.05 Å outwards. At a charge of −1, with one unpaired electron and 56% of the atoms' spin on two Pt, its 3 nearest Pt (at first 2.36 Å away) move by under 0.05 Å on average.", "These energies put the crystal 16 meV per atom above its competing phases of other formulas, which is within the functional's error, so it is taken as level with them, which narrows the chemical potentials' range or fixes them.", "Where a closed shell's last filled and first empty orbitals lay close in energy and were at least partly localised, our DFT code relaxed it in r²SCAN+rVV10 both without spin and as a triplet. For the charge of +2, where they lay 0.19 eV apart, the triplet puts a hole into the valence band, and so isn't counted as a state of the defect; its total energy is 0.09 eV higher than the closed shell's. With the true, wider gap the defect might hold such a triplet, so the spin at +2 is unsure in r²SCAN+rVV10. For the charge of −2, where they lay 0.06 eV apart, the triplet was then relaxed in VASP too, and there it lies 0.71 eV lower than the closed shell once the spread carriers have moved with the band edges (0.01 eV lower before), and so takes its place. No state with opposed spins and no net moment was sought.", "For the charge of +2 the higher spin is passed over only for how its spread carriers are counted. With the true, wider gap the defect might hold them otherwise than in r²SCAN+rVV10, and that spin might then be the lower. So the energy at a charge of +2 turns on that, and isn't settled.", "The following capture's numbers are only for information, and aren't settled, since the energy of one of its two charges isn't. At a charge of +1 the defect can capture an electron from the conduction-band bottom, which frees 2.06 eV. The atoms then move, by 3.4 amu^½ Å in mass-weighted distance, and give 0.18 eV to phonons, so the emission peaks at 1.87 eV. Of that relaxation, 0.08 eV is the correction for the cell's size, mostly for the ions' polarisation beyond it. The motion and its forces are only those within the cell. By the forces that set off that motion, the phonons' mean energy is 16 meV. That makes the band 0.13 eV wide at half its height in the cold, and 0.23 eV at 300 K. The classical barrier to capture and the Huang–Rhys factor are too sensitive to the small forces that were left on the initial structure to be given. Any error in HSE06's gap passes into these energies. Stiff modes rule the phonons' mean energy, so a Huang–Rhys factor made from it would be a lower bound. In our tests in GaN, this method's emission peaks were 0.15 to 0.9 eV too low.", "This method gives each carrier all of its band edge's move from r²SCAN to HSE06, or none of it, though a carrier may really take a part. Carriers that several atoms near the defect share are given none, which may leave the calculated state too low at a charge of +1. Carriers in a wide orbital are given all of it, which raises the calculated state by 1.0 eV at a charge of +2, and may be too much. So the energy at a charge of +2 or +1 turns on that, and isn't settled. That leaves the list of stable charges and the level (+1/0) unsettled.", "These numbers aren't settled, and are only for information. The charges that came out stable are +1, 0 and −1. With the Fermi level at the valence-band top, the formation energy came out at 1.98 eV at a charge of +2 and 1.01 eV at +1. Counted from the valence-band top, the runs put the level (+1/0) at 0.31 eV.", "At a charge of −2, where it isn't stable, the last carriers may be the band's own, which only so small a cell holds near the defect. The level (0/−1) lies inside r²SCAN's own conduction band, and would leave the gap if it moved with that edge to HSE06's.", "Another form of this crystal is 1 meV per atom lower, so this one may be unstable to a distortion that this supercell can't hold."]}, "run_times": {"this_property": ["Our DFT code, r²SCAN single point, 2 runs (9 atoms): 6 s (45 k-points) and 10 s (180 k-points) on 4 vCPUs (AMD EPYC).", "Our DFT code, r²SCAN single point with band energies, 3 runs (9 atoms, 45 k-points): from 6 s (bands at 15 k-points) to 13 s (bands at 60 k-points) on 4 vCPUs (AMD EPYC), summing to 27 s.", "Our DFT code, HSE06 single point with band energies (9 atoms, 45 k-points, bands at 6 k-points): 73 s on 16 vCPUs (Intel Xeon).", "Our DFT code, r²SCAN single point with band energies (9 atoms, 5×5×5 k-mesh, bands at 4 k-points): 12 s on 4 vCPUs (Intel Xeon).", "Our DFT code, r²SCAN DFPT Γ-point phonons, permittivity and Born charges with their ground state (9 atoms, 105 k-points, further k-points of its own for the field's response): 27 s on 16 vCPUs (AMD EPYC).", "pydefect, finite-size charge corrections, 15 runs: 2 to 3 s each on 4 vCPUs, summing to 35 s.", "Our DFT code, r²SCAN+rVV10 relaxation of a supercell's atoms, to compare its spins, 4 runs (53 atoms, 1 k-point): from 62 s (2 steps) to 16 min (spin-polarised, 6 steps) on 4 vCPUs (Intel Xeon), summing to 35 min.", "Its runs, timed or not, include those on the perfect crystal, and any on an element, but not those behind its hull of competing phases."]}}